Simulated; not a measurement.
{"formula": "CaSn2Sb2", "space_group": "R-3m", "property": "Mössbauer parameters", "of": {"nucleus": "119Sn"}, "method": {"name": "r²SCAN+rVV10", "program": "dft", "known_error": "In our tests its isomer shifts missed 27 measured ones by 0.12 mm/s on average, and its splittings were typically a quarter off, and too large for tin(II)."}, "notes": ["The parameters are for atoms at rest. Velocities are for the γ ray of 23.87 keV. The splitting has the sign of eQVzz, for the excited level's tabulated quadrupole moment Q of −132 mb (Stone, IAEA, INDC(NDS)-0833, 2021).", "The isomer shift is against CaSnO₃ or SnO₂, from the density at the nucleus by a straight line that is fitted to the measured shifts of 27 sites. How well it ranks similar crystals hasn't been tested.", "Spin–orbit coupling is left out, which can move the gradients at and beside Sn and Sb. In our tests it moved some heavy elements' by next to nothing, and Bi's in Bi₂Se₃ by over half."], "structure": {"cell": {"a": 4.416, "c": 26.991}, "sites": [["Ca", "3a", 0, 0, 0], ["Sn", "6c", 0, 0, 0.2059], ["Sb", "6c", 0, 0, 0.4056]], "relaxed_in": "r²SCAN+rVV10", "starting_structure": "a calculated one from the Alexandria database"}, "values": {"sites": {"Sn": {"isomer_shift_mm_per_s": 2.78, "quadrupole_splitting_mm_per_s": 0.31, "Vzz_1e21_V_per_m2": -3.72, "asymmetry": 0, "Vzz_axis": "along c"}}}, "ground_state": {"method": "r²SCAN+rVV10", "program": "dft", "energy_above_hull_meV_per_atom": 0, "magnetic_order": "none"}, "notes_on_the_results": {"notes": ["By Löwdin's projections, Sn's valence shell holds 1.65 s and 2.26 p electrons, of which the p orbital along the axis of Vzz holds 0.80 electrons, and the two across it 0.73 each on average. These counts move charge from anions to cations, so they compare only between sites with like neighbours, and to about 0.03 electron. In our tests an imbalance of under 0.2 electron followed the gradient poorly. In a few test crystals an s electron was worth about +3.6 mm/s of shift, and a p electron −0.4."]}, "run_times": {"this_property": ["r²SCAN+rVV10 single point with electric field gradients (5 atoms, 2,700 k-points): 10 s on 16 vCPUs (AMD EPYC).", "r²SCAN+rVV10 single point with electric field gradients (5 atoms, 1,350 k-points): 25 s on 4 vCPUs (AMD EPYC).", "r²SCAN+rVV10 single point (5 atoms, 722 k-points): 22 s on 4 vCPUs (AMD EPYC).", "Together these used 5.8 vCPU-minutes."]}}